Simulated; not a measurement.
{"material": "monolayer SnS on Mo(111)", "family": "contacts to monolayer semiconductors", "design": {"channel": "SnS", "contact": "Mo", "face": "(111)"}, "system": "monolayer SnS on Mo(111)", "channel": "SnS", "contact": "Mo", "contact_structure": "bcc", "contact_face": "(111)", "method": "One unstrained sheet on a slab of the contact, relaxed in r²SCAN+rVV10 by our DFT code, with 0.1 eV of Gaussian smearing, from a structure that the learned potential PET-MAD had chosen and relaxed. The free sheet's HSE06 band edges, with spin–orbit shifts from r²SCAN in VASP, are placed by the electrostatic potential at the sheet's innermost atoms. The values are the cells' weighted mean.", "check_against_measurements": {"summary": "Against published spectra of 18 monolayers on clean conductors (such as those of Bruix et al.), hole barriers were 0.20 eV off (root mean square, and 0.64 at worst), and the change from one channel to another 0.13 eV off, while three monolayer transistors' electron barriers (Xing et al. and Liu et al.) were 0.16 to 0.63 eV under the calculated ones. The change from one contact to another is much less sure: in those spectra it was 0.23 eV off, no better than predicting no change (0.20), and in devices, mostly of thicker flakes that were calculated as one sheet, it was 0.34 eV off against 0.42, a gain that rests on one laboratory's series, with only 5 of 14 large calculated changes measured at half their size or more. One more measured contact gave no result, as its relaxation didn't settle. A later comparison, with one spectrum each of MoSSe, WSSe, PtTe₂, phosphorene, arsenene and PbI₂ (such as that of Sakano et al.), was worse: their hole barriers were 0.38 eV off (0.73 for phosphorene), and a change of channel 0.41 eV, against 0.73 for predicting none. Beyond those, only the dichalcogenides of Mo and W, PtSe₂, InSe and GaSe were compared. The other properties, the metallic compounds and most of the other contacts weren't.", "properties": {"electron barrier": {"bar": "missed, with an error of 0.23 eV in a change of contact in spectra, against 0.20 for predicting no change, though it met the bar in devices and, over all the spectra, for a change of channel", "least_change_taken_as_resolved": "0.45 eV"}, "hole barrier": {"bar": "missed, with an error of 0.23 eV in a change of contact in spectra, against 0.20 for predicting no change, though it met the bar in devices and, over all the spectra, for a change of channel", "least_change_taken_as_resolved": "0.45 eV"}}, "failed": {"a barrier's change between two contacts, against spectra": "an error in a change of 0.23 eV, against a bar of 0.40 and 0.20 for predicting no change, though it beat that against devices"}}, "limits": "This is an ideal, clean and static contact to an undoped sheet, unlike a metal that is evaporated straight onto one. The free sheet's edges are moved rigidly, which leaves out the contact's screening of the gap and the mixing of their states. Barriers read from transistors can be far lower. Only pure Fe, Co and Ni have spin, and no charge density wave is looked for. The sheet can shift one thin slab's work function by up to about 0.3 eV.", "caution": "Some of these results are doubtful; see the notes after them.", "definitions": "The electron barrier is the sheet's conduction edge less the Fermi level, and the hole barrier the Fermi level less its valence edge. The spacing is between the two facing planes of atoms. The work of separation parts the two without letting either relax.", "free_sheet": {"structure": "puckered", "lattice_A": [3.959, 4.351], "ionisation_energy_eV": 5.134, "electron_affinity_eV": 2.996}, "values": {"electron_barrier_eV": 0.638, "hole_barrier_eV": 1.5, "work_function_of_slab_underside_eV": 4.089, "vacuum_level_change_on_adding_sheet_eV": -0.199, "rigid_work_of_separation_J_per_m2": 3.598, "spacing_between_outer_planes_A": 1.442}, "cells": [{"contact_thickness": "9 planes", "contact_strains": [0.0283, -0.0214], "area_A2": 34.45, "weight": 0.5, "values": {"electron_barrier_eV": 0.699, "hole_barrier_eV": 1.438, "work_function_of_slab_underside_eV": 3.992, "vacuum_level_change_on_adding_sheet_eV": -0.011, "rigid_work_of_separation_J_per_m2": 3.693, "spacing_between_outer_planes_A": 1.456}, "largest_force_eV_per_A": 0.026, "structure_from_learned_potential": {"cell_A": [[0.0, 4.351, 0.0], [-7.919, 0.0, 0.0], [0.0, 0.0, 25.962]], "symbols": ["Sn", "Sn", "S", "S", "Sn", "Sn", "S", "S", "Mo", "Mo", "Mo", "Mo", "Mo", "Mo", "Mo", "Mo", "Mo", "Mo", "Mo", "Mo", "Mo", "Mo", "Mo", "Mo", "Mo", "Mo"], "positions_A": [[-6.533, 2.191, 14.971], [-4.607, 4.296, 18.033], [-6.484, 2.497, 18.308], [-4.068, 4.363, 15.222], [-1.968, 2.408, 15.893], [-0.429, 4.106, 18.962], [-2.569, 2.528, 18.389], [-0.685, 4.6, 16.355], [-3.875, 2.17, 13.972], [-0.096, -0.027, 13.988], [-5.365, 4.352, 13.156], [-1.312, 2.183, 13.085], [-6.599, 2.175, 12.155], [-2.64, 0.0, 12.155], [0.0, 0.0, 11.284], [-3.959, 2.175, 11.284], [-1.32, 2.175, 10.362], [-5.279, 4.351, 10.362], [-2.64, 0.0, 9.463], [-6.599, 2.175, 9.463], [-3.959, 2.175, 8.439], [0.0, 0.0, 8.439], [-5.279, 0.0, 7.717], [-1.32, 2.175, 7.717], [-6.599, 2.175, 7.0], [-2.64, 4.351, 7.0]]}, "structure_after_dft": {"cell_A": [[0.0, 4.351, 0.0], [-7.919, 0.0, 0.0], [0.0, 0.0, 25.962]], "symbols": ["Sn", "Sn", "S", "S", "Sn", "Sn", "S", "S", "Mo", "Mo", "Mo", "Mo", "Mo", "Mo", "Mo", "Mo", "Mo", "Mo", "Mo", "Mo", "Mo", "Mo", "Mo", "Mo", "Mo", "Mo"], "positions_A": [[-6.49, 2.215, 15.032], [-4.596, 4.391, 17.965], [-6.492, 2.602, 18.195], [-3.997, 4.38, 15.247], [-1.907, 2.569, 15.837], [-0.406, 4.226, 18.906], [-2.556, 2.677, 18.306], [-0.624, 4.795, 16.333], [-3.859, 2.169, 13.98], [-0.042, -0.065, 13.976], [-5.38, 4.362, 13.191], [-1.306, 2.172, 13.08], [-6.599, 2.175, 12.179], [-2.64, 0.0, 12.179], [0.0, 0.0, 11.319], [-3.959, 2.175, 11.319], [-1.32, 2.175, 10.367], [-5.279, 4.351, 10.367], [-2.64, 0.0, 9.479], [-6.599, 2.175, 9.479], [-3.959, 2.175, 8.472], [0.0, 0.0, 8.472], [-5.279, 0.0, 7.749], [-1.32, 2.175, 7.749], [-6.599, 2.175, 7.019], [-2.64, 4.351, 7.019]]}}, {"contact_thickness": "10 planes", "contact_strains": [0.0283, -0.0214], "area_A2": 34.45, "weight": 0.5, "values": {"electron_barrier_eV": 0.577, "hole_barrier_eV": 1.561, "work_function_of_slab_underside_eV": 4.186, "vacuum_level_change_on_adding_sheet_eV": -0.386, "rigid_work_of_separation_J_per_m2": 3.502, "spacing_between_outer_planes_A": 1.429}, "largest_force_eV_per_A": 0.018, "structure_from_learned_potential": {"cell_A": [[0.0, 4.351, 0.0], [-7.919, 0.0, 0.0], [0.0, 0.0, 26.745]], "symbols": ["Sn", "Sn", "S", "S", "Sn", "Sn", "S", "S", "Mo", "Mo", "Mo", "Mo", "Mo", "Mo", "Mo", "Mo", "Mo", "Mo", "Mo", "Mo", "Mo", "Mo", "Mo", "Mo", "Mo", "Mo", "Mo", "Mo"], "positions_A": [[-10.518, 4.378, 15.909], [-8.513, 6.437, 18.94], [-10.384, 4.588, 18.788], [-8.038, 6.55, 16.2], [-5.944, 4.591, 16.75], [-4.306, 6.137, 19.745], [-6.46, 4.636, 19.282], [-4.682, 6.773, 17.231], [-4.044, 2.154, 14.876], [0.038, -0.003, 14.863], [-5.273, 4.356, 13.978], [-1.395, 2.178, 14.075], [-6.599, 2.175, 13.065], [-2.64, 0.0, 13.065], [0.0, 0.0, 12.233], [-3.959, 2.175, 12.233], [-1.32, 2.175, 11.266], [-5.279, 4.351, 11.266], [-2.64, 0.0, 10.379], [-6.599, 2.175, 10.379], [-3.959, 2.175, 9.444], [0.0, 0.0, 9.444], [-5.279, 0.0, 8.443], [-1.32, 2.175, 8.443], [-6.599, 2.175, 7.713], [-2.64, 4.351, 7.713], [0.0, 0.0, 7.0], [-3.959, 2.175, 7.0]]}, "structure_after_dft": {"cell_A": [[0.0, 4.351, 0.0], [-7.919, 0.0, 0.0], [0.0, 0.0, 26.745]], "symbols": ["Sn", "Sn", "S", "S", "Sn", "Sn", "S", "S", "Mo", "Mo", "Mo", "Mo", "Mo", "Mo", "Mo", "Mo", "Mo", "Mo", "Mo", "Mo", "Mo", "Mo", "Mo", "Mo", "Mo", "Mo", "Mo", "Mo"], "positions_A": [[-10.476, 4.405, 15.901], [-8.466, 6.572, 18.933], [-10.349, 4.756, 18.814], [-7.993, 6.59, 16.219], [-5.849, 4.873, 16.652], [-4.256, 6.353, 19.683], [-6.419, 4.844, 19.142], [-4.585, 7.065, 17.192], [-3.995, 2.12, 14.845], [0.07, -0.006, 14.851], [-5.282, 4.361, 13.946], [-1.388, 2.188, 14.085], [-6.599, 2.175, 13.073], [-2.64, 0.0, 13.073], [0.0, 0.0, 12.222], [-3.959, 2.175, 12.222], [-1.32, 2.175, 11.299], [-5.279, 4.351, 11.299], [-2.64, 0.0, 10.384], [-6.599, 2.175, 10.384], [-3.959, 2.175, 9.48], [0.0, 0.0, 9.48], [-5.279, 0.0, 8.484], [-1.32, 2.175, 8.484], [-6.599, 2.175, 7.745], [-2.64, 4.351, 7.745], [0.0, 0.0, 7.033], [-3.959, 2.175, 7.033]]}}], "notes_on_the_results": {"notes": ["in the first cell, the atoms of the sheet's lowest plane differ in height by 0.8 Å, so the barriers are means over unlike places", "in the second cell, the atoms of the sheet's lowest plane differ in height by 0.8 Å, so the barriers are means over unlike places", "a bond in the sheet has changed by over 10%, so the barriers only say where the free sheet's edges would lie"]}, "run_times": ["starting structure from the learned potential PET-MAD, 2 runs (26 to 28 atoms): 32 to 33 s each on 16 vCPUs (AMD EPYC).", "r²SCAN+rVV10 relaxation in our DFT code, 2 runs (26 to 28 atoms): 92 to 111 s each on 16 vCPUs (Intel Xeon).", "r²SCAN+rVV10 single point in our DFT code, 2 runs (26 to 28 atoms): 51 to 67 s each on 16 vCPUs (AMD EPYC, Intel Xeon).", "r²SCAN+rVV10 single points on the whole and its two parts in our DFT code, 2 runs (26 to 28 atoms): 39 to 44 s each on 16 vCPUs (AMD EPYC)."]}